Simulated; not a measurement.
{"material": "amorphous Ta₀.₇Lu₀.₃O₂.₂ on SiGe", "family": "amorphous insulators on silicon, germanium and other cubic channels", "design": {"channel": "SiGe", "host": "Ta", "guest": "Lu", "share": 0.3, "nitrogen": 0}, "what": "one cell of amorphous Ta₀.₇Lu₀.₃O₂.₂", "formula": "Lu9Ta21O66", "method": "Quenched from the melt with the learned potential PET-MAD, which also gave the vibrations, and relaxed with its cell in r²SCAN (our DFT code). The gap with vibrations is from one snapshot, so its difference from the gap at rest is noisy. A gap is at Γ. It passes over one filled level for every 20 anions, and up to as many empty ones that are spread over fewer than ten atoms. The optical permittivity is from r²SCAN in VASP.", "check_against_measurements": {"summary": "This method failed its check, against internal photoemission from one group on 12 channels and photoemission from seven groups on silicon. Between channels, a change in the insulator's conduction edge over the channel's valence edge was 0.68 eV off (root mean square), where 0.5 was allowed and predicting no change gives 0.70. A change of insulator was 0.69 eV off for electrons, against 0.64, and 0.87 for holes, against 0.92. Without silica, both were about twice as far off as predicting no change. Against internal photoemission, the conduction edges of insulators other than silica lay 0.5 eV too low on silicon, on average, and 0.5 eV too high on germanium. Barriers for holes were 0.7 eV too high on average, and Al₂O₃'s and HfO₂'s on silicon 0.9 to 2.3 eV too high. Nine of the alloy channels weren't compared, SiGe among them. The channel's gap, which the barrier for electrons subtracts, is unchecked, as are the density, the permittivity and the bonds.", "properties": {}}, "caveats": ["By our own rule, a cell is partly crystallised if its cations' strongest Bragg peak is over half a perfect crystal's. Glassy ones have 0.15 to 0.4 of it, and some lie between.", "The hybrid's gaps of these glasses can miss those of real films by about 2 eV either way. Silica's is 9.9 eV against a measured 8.9 (Afanas'ev and Stesmans, 2000)."], "quench_ps": 14.1, "partly_crystallised": false, "density_g_cm3": 7.81, "optical_permittivity_zz": 3.803, "gap_ev": {"r2scan": 4.216, "hse06": 5.321, "dielectric_dependent_pbe0": 6.213, "dielectric_dependent_pbe0_with_vibrations": 5.806}, "cations": {"Lu": {"anions_around": 6.222, "median_bond_angstrom": 2.234}, "Ta": {"anions_around": 5.571, "median_bond_angstrom": 1.96}}, "largest_force_left_ev_angstrom": 0.022, "structure_from_learned_potential": {"lattice_angstrom": [[11.097, 0.0, 0.0], [0.0, 11.097, 0.0], [0.0, 0.0, 11.097]], "sites_fractional": [["O", 0.7009, 0.5291, 0.2415], ["O", 0.4467, 0.6899, 0.421], ["Lu", 0.2031, 0.8678, 0.1316], ["Lu", 0.4271, 0.0363, 0.5834], ["O", 0.4238, 0.8529, 0.1554], ["O", 0.093, 0.6189, 0.522], ["O", 0.0478, 0.8808, 0.9783], ["O", 0.4415, 0.8328, 0.8981], ["Ta", 0.9974, 0.429, 0.5211], ["Lu", 0.605, 0.505, 0.0721], ["O", 0.2809, 0.3047, 0.6539], ["Ta", 0.692, 0.0173, 0.834], ["O", 0.127, 0.157, 0.3988], ["Lu", 0.7676, 0.0765, 0.3308], ["O", 0.946, 0.4107, 0.3449], ["O", 0.479, 0.2364, 0.5412], ["Ta", 0.0149, 0.7457, 0.4336], ["O", 0.5472, 0.0341, 0.7493], ["O", 0.6834, 0.6676, 0.4778], ["O", 0.7952, 0.6093, 0.7663], ["Ta", 0.1797, 0.5928, 0.687], ["O", 0.0783, 0.6886, 0.7919], ["O", 0.6177, 0.0524, 0.199], ["Ta", 0.5922, 0.6366, 0.334], ["Ta", 0.8529, 0.2927, 0.0135], ["O", 0.2877, 0.3564, 0.9865], ["Lu", 0.969, 0.1916, 0.7421], ["O", 0.776, 0.9982, 0.503], ["O", 0.674, 0.4075, 0.6362], ["O", 0.5176, 0.3327, 0.0824], ["O", 0.8627, 0.6939, 0.0841], ["O", 0.0675, 0.9963, 0.1862], ["Lu", 0.1465, 0.8779, 0.7974], ["Ta", 0.1501, 0.9912, 0.3904], ["Ta", 0.4483, 0.7247, 0.0278], ["O", 0.913, 0.3399, 0.8579], ["O", 0.9302, 0.6699, 0.3195], ["Ta", 0.3356, 0.3073, 0.1614], ["O", 0.0068, 0.9803, 0.7073], ["O", 0.3166, 0.5466, 0.5851], ["Ta", 0.6082, 0.331, 0.4977], ["Ta", 0.5969, 0.1767, 0.0708], ["Ta", 0.9528, 0.9876, 0.0658], ["Ta", 0.7477, 0.8052, 0.1057], ["O", 0.7385, 0.24, 0.1443], ["O", 0.9672, 0.3414, 0.1292], ["O", 0.434, 0.5663, 0.9665], ["O", 0.2399, 0.4912, 0.8218], ["O", 0.2546, 0.9766, 0.5122], ["O", 0.5583, 0.0292, 0.9731], ["O", 0.3939, 0.1856, 0.8635], ["O", 0.4899, 0.0077, 0.3984], ["O", 0.958, 0.278, 0.5732], ["O", 0.0733, 0.5368, 0.0134], ["Ta", 0.0465, 0.2734, 0.2925], ["Lu", 0.8889, 0.5247, 0.1941], ["O", 0.7068, 0.2413, 0.4049], ["O", 0.7911, 0.4589, 0.0174], ["Ta", 0.4498, 0.9998, 0.2414], ["O", 0.2674, 0.9757, 0.9808], ["O", 0.8019, 0.0981, 0.7361], ["O", 0.8406, 0.934, 0.1921], ["O", 0.0449, 0.4727, 0.6905], ["O", 0.3061, 0.9878, 0.7427], ["O", 0.5408, 0.4646, 0.4218], ["O", 0.8529, 0.5165, 0.5325], ["O", 0.1437, 0.3825, 0.4284], ["O", 0.939, 0.1349, 0.9851], ["O", 0.4932, 0.6237, 0.1847], ["O", 0.9277, 0.1616, 0.2849], ["O", 0.2652, 0.7045, 0.0387], ["O", 0.7827, 0.9302, 0.9762], ["O", 0.2804, 0.4783, 0.1667], ["O", 0.1798, 0.2473, 0.1821], ["O", 0.6635, 0.7779, 0.2544], ["Ta", 0.3976, 0.0082, 0.8813], ["Ta", 0.717, 0.5759, 0.6249], ["O", 0.2708, 0.746, 0.6814], ["O", 0.7442, 0.8788, 0.7404], ["O", 0.4198, 0.1413, 0.1349], ["Ta", 0.8614, 0.924, 0.6229], ["O", 0.0014, 0.9273, 0.4591], ["Ta", 0.2398, 0.5296, 0.0094], ["Ta", 0.4273, 0.7054, 0.5899], ["O", 0.2794, 0.9986, 0.265], ["Lu", 0.3272, 0.3802, 0.4866], ["O", 0.3844, 0.3102, 0.3164], ["O", 0.1431, 0.8085, 0.3292], ["O", 0.6251, 0.7184, 0.0156], ["O", 0.5501, 0.6226, 0.6699], ["Lu", 0.9451, 0.5387, 0.8584], ["O", 0.4812, 0.8572, 0.602], ["O", 0.899, 0.7667, 0.5715], ["O", 0.7033, 0.1922, 0.93], ["Ta", 0.2705, 0.294, 0.8188], ["O", 0.137, 0.2033, 0.8314]]}, "structure_after_r2scan": {"lattice_angstrom": [[11.3, 0.054, 0.029], [0.054, 11.036, 0.168], [0.029, 0.168, 10.966]], "sites_fractional": [["O", 0.6933, 0.5235, 0.2475], ["O", 0.4516, 0.6992, 0.4246], ["Lu", 0.2006, 0.8684, 0.1306], ["Lu", 0.4287, 0.037, 0.5786], ["O", 0.4173, 0.8524, 0.1515], ["O", 0.0954, 0.6252, 0.5226], ["O", 0.0466, 0.8764, 0.9833], ["O", 0.4468, 0.8361, 0.8922], ["Ta", 0.0033, 0.4265, 0.5296], ["Lu", 0.599, 0.5034, 0.0748], ["O", 0.2806, 0.3127, 0.6494], ["Ta", 0.6923, 0.0191, 0.8267], ["O", 0.1275, 0.1559, 0.4016], ["Lu", 0.7601, 0.0808, 0.3219], ["O", 0.9416, 0.4065, 0.3545], ["O", 0.4777, 0.2375, 0.5478], ["Ta", 0.0085, 0.7462, 0.4335], ["O", 0.5496, 0.0384, 0.7415], ["O", 0.6846, 0.6555, 0.4766], ["O", 0.7957, 0.6043, 0.7732], ["Ta", 0.1863, 0.5991, 0.683], ["O", 0.0827, 0.6953, 0.7855], ["O", 0.6099, 0.045, 0.1933], ["Ta", 0.5869, 0.6371, 0.3356], ["Ta", 0.8479, 0.295, 0.0142], ["O", 0.2919, 0.3542, 0.9854], ["Lu", 0.9714, 0.186, 0.7602], ["O", 0.7829, 0.0033, 0.4997], ["O", 0.6737, 0.4044, 0.632], ["O", 0.5194, 0.3297, 0.0896], ["O", 0.8564, 0.69, 0.0831], ["O", 0.0659, 0.004, 0.1817], ["Lu", 0.1539, 0.8823, 0.803], ["Ta", 0.1521, 0.9897, 0.3913], ["Ta", 0.4481, 0.7269, 0.0262], ["O", 0.916, 0.3472, 0.8612], ["O", 0.9273, 0.6671, 0.3211], ["Ta", 0.3302, 0.2987, 0.1634], ["O", 0.0087, 0.9818, 0.7152], ["O", 0.3185, 0.556, 0.5775], ["Ta", 0.6015, 0.3316, 0.496], ["Ta", 0.5965, 0.1751, 0.0649], ["Ta", 0.9515, 0.9861, 0.0658], ["Ta", 0.7449, 0.8049, 0.1036], ["O", 0.7414, 0.2194, 0.1443], ["O", 0.9581, 0.3409, 0.1337], ["O", 0.4361, 0.5679, 0.9659], ["O", 0.2481, 0.4951, 0.8198], ["O", 0.2592, 0.968, 0.5091], ["O", 0.559, 0.032, 0.9654], ["O", 0.396, 0.1888, 0.8588], ["O", 0.4869, 0.0053, 0.3949], ["O", 0.9681, 0.2752, 0.5859], ["O", 0.0837, 0.5351, 0.0092], ["Ta", 0.0408, 0.2724, 0.2968], ["Lu", 0.8759, 0.5212, 0.2026], ["O", 0.6946, 0.2432, 0.3979], ["O", 0.7802, 0.4551, 0.0243], ["Ta", 0.4447, 0.9971, 0.2375], ["O", 0.2637, 0.9695, 0.9675], ["O", 0.8034, 0.1023, 0.7313], ["O", 0.8406, 0.9309, 0.1924], ["O", 0.0571, 0.4741, 0.6949], ["O", 0.3107, 0.9936, 0.7364], ["O", 0.5227, 0.463, 0.4189], ["O", 0.8622, 0.5157, 0.5472], ["O", 0.1424, 0.3873, 0.4271], ["O", 0.9352, 0.135, 0.9783], ["O", 0.4914, 0.6254, 0.1859], ["O", 0.9254, 0.16, 0.2962], ["O", 0.2676, 0.7059, 0.035], ["O", 0.7791, 0.9341, 0.9747], ["O", 0.2905, 0.4735, 0.1668], ["O", 0.1732, 0.2523, 0.1828], ["O", 0.6597, 0.7781, 0.254], ["Ta", 0.3997, 0.0108, 0.8767], ["Ta", 0.7206, 0.5712, 0.6301], ["O", 0.2839, 0.7456, 0.6938], ["O", 0.7482, 0.8816, 0.7384], ["O", 0.4153, 0.137, 0.123], ["Ta", 0.8683, 0.9292, 0.6213], ["O", 0.0071, 0.9276, 0.4683], ["Ta", 0.2468, 0.5296, 0.0069], ["Ta", 0.4345, 0.7065, 0.5979], ["O", 0.2761, 0.9988, 0.2607], ["Lu", 0.3267, 0.387, 0.4785], ["O", 0.3776, 0.2863, 0.3208], ["O", 0.1341, 0.8117, 0.3247], ["O", 0.6229, 0.7215, 0.0166], ["O", 0.5543, 0.618, 0.6773], ["Lu", 0.9553, 0.5452, 0.8547], ["O", 0.4889, 0.8576, 0.6045], ["O", 0.8932, 0.7675, 0.5705], ["O", 0.7012, 0.2013, 0.9251], ["Ta", 0.2715, 0.2973, 0.8164], ["O", 0.1432, 0.2033, 0.8346]]}, "run_times": ["r²SCAN and HSE06 on the channel's crystal in our DFT code (8 atoms): 40 s on 16 vCPUs (AMD EPYC).", "melt, quench and vibrations of the glass with PET-MAD, 5 runs (96 atoms): 981 to 3,598 s each on 4 vCPUs (AMD EPYC, Intel Xeon).", "r²SCAN relaxation of the glass in our DFT code, 5 runs (96 atoms): 207 to 606 s each on 16 vCPUs (AMD EPYC, Intel Xeon).", "levels of the glass in our DFT code, once with HSE06 and twice with dielectric-dependent PBE0, 5 runs (96 atoms): 291 to 704 s each on 16 vCPUs (AMD EPYC, Intel Xeon).", "melt and quench of the insulator on the channel with PET-MAD, 10 runs (219 atoms): 539 to 1,274 s each on 16 vCPUs (Intel Xeon).", "r²SCAN relaxation of the stack in our DFT code, 10 runs (219 atoms): 203 to 470 s each on 16 vCPUs (AMD EPYC, Intel Xeon).", "melt, quench and vibrations of the glass with PET-MAD, with no result as it passed its time limit: 14,404 s on 4 vCPUs (Intel Xeon)."]}